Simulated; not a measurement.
{"formula": "Ca2MnIr3Ge4", "space_group": "P-4m2", "property": "magnetic ground state among collinear orders", "method": {"name": "r²SCAN", "program": "dft", "known_error": "On metals of V to Ni other than oxides and halides in our tests, it told rightly whether a magnet has a net moment or is an antiferromagnet in 82 of 96, made strong magnets' net moments 14% too large on average, and gave moments to 13 of 22 that have no magnetic order. Its competing phases and elements may have used any of our builds. Put on one zero, their energies agreed within 0.13 meV per atom in nine of ten, but about one magnetic run in fifty ended in another state."}, "notes": ["The moments are spins alone, and a site's is that within a sphere whose radius is about 0.4 of its atom's shortest bond.", "A label such as Ir2 counts that element's sites, in the structure's order.", "The values with spin–orbit coupling rest on a further run, with no atom moved and the spins started along c. All the others leave it out.", "Plain r²SCAN's moments in the antiferromagnetic metals that we tested were about right where the measured ones are large, but 1 to 2 μB too high where those are about 2 μB or less. Plain r²SCAN also gives moments, small or large, to many metals that have no magnetic order."], "caution": "Some of these results are doubtful; see the notes after them.", "values": {"magnetic_order": "antiferromagnetic", "kind_of_order_is_decided_in_this_method": true, "net_moment_μB_per_formula_unit": 0.0, "site_moments_μB": {"Mn": [3.6, -3.6], "Ir2": [0.04, -0.04, 0.0], "Ge3": [0.07, -0.07, 0.0]}, "with_spin_orbit": {"sizes_of_spin_moments_μB": {"Mn": 3.6}}, "without_it_on_the_same_k_points": {"sizes_of_spin_moments_μB": {"Mn": 3.6}}, "list_of_orders": [{"order": "spins opposed in none of the Mn–Mn pairs at 4.15 Å and all at 10.53 Å", "energy_meV_per_magnetic_atom": -17.4}, {"order": "the ground state's order (spins opposed in half of the Mn–Mn pairs at 4.15 Å and none at 10.53 Å)", "energy_meV_per_magnetic_atom": -7.6}, {"order": "parallel spins", "energy_meV_per_magnetic_atom": 0}, {"order": "spins opposed in none of the Mn–Mn pairs at 4.15 Å and half at 10.53 Å", "energy_meV_per_magnetic_atom": 0.9}, {"order": "spins opposed in all of the Mn–Mn pairs at 4.15 Å and none at 10.53 Å", "energy_meV_per_magnetic_atom": 165}]}, "structure": {"cell": {"a": 4.148, "c": 10.54}, "sites": [["Ca", "2g", 0, 0.5, 0.2518], ["Mn", "1a", 0, 0, 0], ["Ir", "1b", 0.5, 0.5, 0], ["Ir", "2g", 0, 0.5, 0.6273], ["Ge", "1c", 0.5, 0.5, 0.5], ["Ge", "1d", 0, 0, 0.5], ["Ge", "2g", 0, 0.5, 0.8624]], "relaxed_in": "r²SCAN", "starting_structure": "a calculated one from the Alexandria database"}, "ground_state": {"method": "r²SCAN", "program": "dft", "energy_above_hull_meV_per_atom": 71}, "notes_on_the_results": {"notes": ["By their coarse meshes of k-points, the list's energies can be several meV off.", "Spins are opposed in half of the Mn–Mn pairs at 4.15 Å and in all at 5.87 Å. The spins form alternating (100) layers, 4.1 Å apart.", "This is the lowest state found from seven collinear starts. The list's distances and energies, per Mn, are from rougher runs with fewer k-points, on the structure relaxed from parallel spins. With the two compared states relaxed and with the full k-points, this state lies 14.7 meV per Mn below parallel spins. The order that is lowest in the list ends 5.7 meV per Mn above this one. The list leaves out further states, from +7.3 up.", "In its magnetic order, a distortion shifts atoms by up to 0.01 Å, which is averaged out in the structure that is given."]}}